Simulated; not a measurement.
{"formula": "Cu3GeS4", "space_group": "Pmn2_1", "property": "orbital make-up of the electronic states", "method": {"name": "r²SCAN, with Löwdin's projections of the states", "program": "our DFT code", "known_error": "In our tests on 61 crystals, our DFT code and VASP agreed within 0.05 eV on a centre and 1 point on a share nine times in ten, but another choice of orbitals often changes a share by 10 to 60% of itself, and typically moves a centre by 0.1 eV, or by 0.3 for an early metal's d and 0.7 for a metal's p."}, "notes": ["Our DFT code projects the states on free atoms' orbitals, made orthogonal by Löwdin's method, and our own script averages over energy, so counts and shares are approximate.", "A shell's centre is the mean energy of the middle 80% of its filled states, over all its element's atoms, and its marks are the means around their 10% and 90% points. Its count includes its share of the bonds, so a formally empty shell has one too.", "Energies are from the Fermi level, and states are counted down to −12 eV, or −17 for Ge 4s, Ge 4p and S 3p. A shell may have gaps between its marks, so its centre is a mean and needn't be a level. Weight in a distant band can pull a mark far out, and the centre too.", "Densities of states are of both spins, and are converged to about 5%, except beside narrow peaks and in dips. Those at the Fermi level are averaged over about 0.1 eV, so beside a steep edge they take in its tail.", "The rest of the states lies in shells that aren't named, such as most elements' outer s, or in no orbital, as between the atoms. Most metals' empty p shells aren't projected on, so their neighbours' counts and shares take in part of that weight."], "structure": {"cell": {"a": 7.332, "b": 6.379, "c": 6.144}, "sites": [["Cu", "2a", 0, 0.1599, 0], ["Cu", "4b", 0.2498, 0.3309, 0.4996], ["Ge", "2a", 0, 0.8321, 0.5042], ["S", "2a", 0, 0.1634, 0.6318], ["S", "2a", 0, 0.8293, 0.1367], ["S", "4b", 0.2507, 0.3344, 0.1303]], "relaxed_in": "r²SCAN", "starting_structure": "a calculated one from the Open Quantum Materials Database"}, "values": {"filled_shells": {"Cu 3d": {"electrons_per_atom": 9.6, "centre_eV": -2.12, "lower_mark_eV": -4.1, "upper_mark_eV": -0.8}, "Ge 4s": {"electrons_per_atom": 1.3, "centre_eV": -10.5, "lower_mark_eV": -15.0, "upper_mark_eV": -5.4}, "Ge 4p": {"electrons_per_atom": 2.2, "centre_eV": null, "lower_mark_eV": null, "upper_mark_eV": -1.8}, "S 3p": {"electrons_per_atom": 4.8, "centre_eV": -3.94, "lower_mark_eV": -6.3, "upper_mark_eV": -0.7}}, "states_at_the_fermi_level_per_eV_per_atom": 0.51, "mean_states_per_eV_per_atom_in_ranges_from_the_fermi_level": {"−1.5 to 0 eV": 1.02, "−0.3 to 0 eV": 0.76, "0 to 0.3 eV": 0.33, "0 to 1.5 eV": 0.084}, "shares_at_the_fermi_level_percent": {"S 3p": 49, "Cu 3d": 46, "Ge 4p": 1, "the rest": 4}, "states_at_the_fermi_level_per_eV_per_atom_of_its_element": {"Cu 3d": 0.63, "Ge 4s": 0.006, "Ge 4p": 0.056, "S 3p": 0.5}}, "ground_state": {"method": "r²SCAN", "program": "our DFT code", "energy_above_hull_meV_per_atom": 8, "magnetic_order": "none"}, "notes_on_the_results": {"notes": ["Part of Ge 4p lies far down, among the s bands, which pull its lower mark down to −13.8 eV, and can pull its centre too, which comes out at −6.88 eV, so neither is given as a value.", "Within 1.5 eV of the Fermi level the density of states, per eV and atom and averaged over about 0.1 eV, is highest (1.37) at the lower end of that range. Within 1.5 eV of the Fermi level it is lowest (0.000) at +1.15 eV.", "The remaining notes are on the crystal's structure and ground state.", "The crystal lies 8 meV per atom above another structure of this formula, one from Alexandria in space group I-42m."]}, "run_times": {"this_property": ["Our DFT code, r²SCAN single point with density of states (16 atoms, 180 k-points, 1,089-point k-mesh for the density of states): 2.1 min on 16 vCPUs (Intel Xeon)."]}}